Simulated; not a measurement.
{"formula": "VMn2Ru", "space_group": "F-43m", "property": "magnetocrystalline anisotropy and orbital moments", "method": {"name": "r²SCAN with spin–orbit coupling, by second variation with a local stand-in for r²SCAN's exchange–correlation kernel in the spins' response", "program": "dft", "known_error": "We haven't tested its orbital moments against measurements."}, "notes": ["Orbital moments are means over a site's atoms, within atomic spheres, in second variation, and positive where parallel to the atom's spin.", "The finest k-mesh has 729 points, with 43 empty bands and a smearing of 0.1 eV.", "The remaining notes are on the crystal's structure and ground state.", "r²SCAN can give a metal moments that are too large, or that the real one lacks, and can choose the wrong order.", "r²SCAN's large moments on Mn made several metals' volumes over 5% too large in our tests."], "structure": {"cell": {"a": 6.023}, "sites": [["V", "4a", 0, 0, 0], ["Mn", "4b", 0.5, 0.5, 0.5], ["Mn", "4c", 0.25, 0.25, 0.25], ["Ru", "4d", 0.75, 0.75, 0.75]], "relaxed_in": "r²SCAN", "starting_structure": "a calculated one from the Open Quantum Materials Database"}, "values": {"anisotropy_constant_MJ_per_m3": null, "spin_magnetisation_T": 0.46, "orbital_moments_μB": {"spins along a": {"V": -0.017, "Mn1": 0.01, "Mn2": 0.012, "Ru": 0.025}}}, "ground_state": {"method": "r²SCAN", "program": "dft", "energy_above_hull_meV_per_atom": 58, "magnetic_order": "ferrimagnetic"}, "notes_on_the_results": {"notes": ["In the calculated order, spins are opposed in all of the Mn1–Mn2 pairs at 2.61 Å and in all of the Mn2–V pairs at 2.61 Å. An element's sites are numbered as they come in the structure. The real crystal's pattern can be another.", "Spin–orbit coupling is added to the collinear state by second variation. In r²SCAN the spin moments within atomic spheres are V 1.44, Mn1 3.72, Mn2 −3.24, Ru −0.04 μB.", "The crystal and its order are cubic, so to second order in the coupling no direction is favoured. The fourth-order constant that is left isn't calculated. In a metal it is usually some hundredths of a MJ/m³, but can be much more where an atom has a large orbital moment."]}, "run_times": {"this_property": ["r²SCAN single point with force-theorem magnetic anisotropy (4 atoms, 9×9×9 k-mesh, spin-polarised): 53 s on 4 vCPUs (Intel Xeon)."]}}